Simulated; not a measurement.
{"formula": "C4H6N4O3S2", "space_group": "P-1", "property": "refractive index and optical absorption", "method": {"name": "r²SCAN+rVV10 by independent particles, moved to HSE06's gap, without excitons, local fields, phonons or spin–orbit coupling", "program": "dft", "known_error": "In our tests on three crystals of molecules or rare-gas atoms the refractive index was 6 to 9% too high, partly because their relaxed cells are denser than the measured ones."}, "notes": ["Local fields, which are strong in a molecule or a molecular ion, would lower the index most along its bonds, and can halve the birefringence, though they hardly changed a carbonate's.", "The onsets rest on HSE06's gap, which is too narrow in such crystals, and leave out excitons, which lower a real edge and so take back much of that error, or reverse it. In our two tests, that gap lay 0.3 and 0.4 eV above the measured edge of absorption.", "Coordinates of k are in the reciprocal axes of the conventional cell.", "The remaining notes are on the crystal's structure and ground state.", "In a crystal of molecules, the gap in r²SCAN+rVV10 was typically 35 to 45% narrower than by G₀W₀ in our tests."], "structure": {"cell": {"a": 5.224, "b": 8.763, "c": 9.163, "alpha": 103.42, "beta": 99.73, "gamma": 99.81}, "sites": [["C", "2i", 0.0789, 0.1637, 0.3272], ["C", "2i", 0.1702, 0.822, 0.4817], ["C", "2i", 0.231, 0.6614, 0.2439], ["C", "2i", 0.4132, 0.6544, 0.1347], ["H", "2i", 0.0485, 0.3573, 0.1104], ["H", "2i", 0.0555, 0.8394, 0.0043], ["H", "2i", 0.3067, 0.5804, 0.0209], ["H", "2i", 0.429, 0.4034, 0.8247], ["H", "2i", 0.4633, 0.8867, 0.3726], ["H", "2i", 0.5076, 0.7736, 0.1298], ["O", "2i", 0.0366, 0.5542, 0.2333], ["O", "2i", 0.3136, 0.0352, 0.1191], ["O", "2i", 0.4988, 0.3201, 0.274], ["N", "2i", 0.0984, 0.2506, 0.064], ["N", "2i", 0.1074, 0.9646, 0.7021], ["N", "2i", 0.2509, 0.9575, 0.5925], ["N", "2i", 0.2984, 0.7962, 0.3641], ["S", "2i", 0.0969, 0.3091, 0.4954], ["S", "2i", 0.2757, 0.1912, 0.1918]], "relaxed_in": "r²SCAN+rVV10", "starting_structure": "a measured one from the Crystallography Open Database"}, "values": {"refractive_index_at_long_wavelengths": 1.79, "electronic_permittivity": 3.22, "refractive_index_at_589_nm": 1.84, "refractive_index_at_589_nm_by_polarisation": {"at 48° from b": 1.58, "at 50° from a": 1.92, "at 36° from c": 1.99}, "birefringence_at_long_wavelengths": 0.362, "birefringence_at_589_nm": 0.407, "abbe_number": 26, "onset_of_direct_absorption_at_1_per_μm_eV": 4.47, "onset_above_band_gap_eV": 0.07, "onset_of_direct_absorption_at_10_per_μm_eV": 4.5, "direct_absorption_at_589_nm_per_μm": 0, "efficiency_of_an_ideal_solar_cell_0.5_μm_thick_by_direct_absorption_percent": 0.0}, "ground_state": {"method": "r²SCAN+rVV10", "program": "dft", "energy_above_hull_meV_per_atom": 236, "magnetic_order": "none"}, "notes_on_the_results": {"notes": ["Every transition is moved up by 0.86 eV, which makes the least direct gap 4.47 eV, as in HSE06. The band gap in HSE06 is 4.40 eV, and without phonons nothing is absorbed between the two.", "The transition across r²SCAN+rVV10's least direct gap, at the zone-boundary point k = (0.5, −0.5, 0), is allowed: its Kane energy 2|p|²/m is 1.24 eV, as a mean over polarisations.", "Some polarisation reaches 1 per μm at 4.47 eV, and at 4.65 eV all of them do, a spread of 0.18 eV. The first polarisation lies at 32° from c and the last at 44° from a, 89° apart.", "Up to 11 eV, the mean ε₂, smoothed by 0.1 eV, has peaks of 3.7 at 4.9 eV, 2.7 at 5.7 eV, 2.9 at 7.3 eV and 1.8 at 8.3 eV."]}, "run_times": {"this_property": ["HSE06 single point with band energies (38 atoms, 16 k-points, bands at 4 k-points): 15 s on 16 vCPUs (AMD EPYC).", "r²SCAN+rVV10 single point with independent-particle optics (38 atoms, 54 k-points, 166 bands, k·p interpolation between the k-points): 62 s on 16 vCPUs (Intel Xeon).", "r²SCAN+rVV10 single point with independent-particle optics (38 atoms, 54 k-points, 1 k-point for the optics, 59 empty bands): 33 s on 16 vCPUs (Intel Xeon).", "Together these used 29 vCPU-minutes."]}}